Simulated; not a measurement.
{"formula": "LiTaO3", "space_group": "R3c", "property": "a dopant's or impurity's charge states, levels and formation energy", "of": {"defect": "Bi on Li's site"}, "series": ["Guests on Li's site in LiTaO3 (R3c)", "Bi on Li's site in different crystals"], "results": {"r²SCAN": {"method": {"name": "r²SCAN supercell at one k-point, searched from several starting structures in PBEsol, corrected for its size, and set against HSE06's band edges, with the energies of the states that are stable or nearly so from a larger supercell of 190 atoms", "program": "VASP 6.6.1 for the supercells and the alignment of the band edges, and our DFT code for the host's permittivities, gap in HSE06 and competing phases, with our own scripts for the search, the relaxations and the size correction", "known_error": "As it's run here, against 16 measured levels of s and p elements on a site (12 in Si or Ge), this method was 0.09 eV off on average, or 7% of the gap (34% at worst), where guessing mid-gap is 31% off. That passed our mark. It gave no value for 2 more. The tests of the method as it's run here weren't blind: the calculation, and our rules for which values count, were refined after results on those cases had been seen, though nothing was fitted to them. Formation energies were checked only for 8 interstitial 3d metals in Si, and were 0.43 eV (16%) from measured ones on average, and mostly too low.", "formation_energies": "They are VASP's, all shifted by under 0.01 eV, which is our DFT code's difference from it on single points at a charge of +2, each with its own elements. That is because VASP's PAW files here are lighter. At a charge of +4 the shifted energy still lies about 0.18 eV above our DFT code's."}, "values": {"host_band_gap_in_HSE06_eV": 5.44, "stable_charges": [4, 2], "further_charges_may_be_stable": true, "transition_levels": [{"charges": "+4/+2", "above_valence_band_eV": 1.7, "below_conduction_band_eV": 3.74}], "formation_energy_with_fermi_level_at_valence_band_top_eV": {"+4": -8.44, "+3": -6.63, "+2": -5.05}, "formation_energy_with_fermi_level_in_mid_gap_eV": 0.39, "growth_for_these_energies": {"favours_the_defect": "most", "chemical_potentials_from_elements_at_0_K_eV": {"Bi": 0.0, "Li": -2.63}, "in_equilibrium_with": ["elemental Bi", "solid BiTaO₄ from the Materials Project", "solid LiTa₃O₈ from the Materials Project"]}, "capture_of_a_carrier": {"charge_before": 4, "captures": "electron", "zero_phonon_line_eV": 3.63, "relaxation_energy_eV": 1.24, "mean_phonon_energy_meV": 69, "huang_rhys_factor": 17.8, "classical_barrier_to_nonradiative_capture_eV": 1.15, "emission_peak_if_radiative_eV": 2.39, "emission_width_at_300_K_eV": 0.74}}, "bader_charges": {"method": "Bader's partition of r²SCAN's density in our DFT code, on VASP's structures and spins, in units of e. They are usually much smaller than formal charges.", "by_the_cell's_charge": {"+4": {"guest": 2.6, "atom_that_it_replaces": 0.91, "nearest_neighbours": [{"element": "O", "count": 6, "mean_charge": -1.24, "in_the_perfect_crystal": -1.32}]}, "+2": {"guest": 2.02, "atom_that_it_replaces": 0.91, "nearest_neighbours": [{"element": "O", "count": 6, "mean_charge": -1.31, "in_the_perfect_crystal": -1.32}]}}}, "second_code": {"method": "Our DFT code repeated the stable states in r²SCAN as single points on VASP's structures and spins, with its own PAW files and its own energies of the elements. It then searched each for a lower electronic state, with the spin free and the atoms held. The structures, the band edges, any change in a larger supercell and any hydrogen-like estimate are taken from the first calculation, so those aren't checked.", "levels_above_valence_band": {"(+4/+2)": {"VASP_eV": 1.7, "dft_eV": 1.79, "difference_as_percent_of_the_gap": 1.6}}, "formation_energy_from_the_elements_in_mid_gap": {"VASP_eV": 3.02, "dft_eV": 3.02, "difference_as_percent": 0.0}, "search_by_charge": {"+4": "It found no state more than 0.05 eV lower.", "+2": "It found no state more than 0.05 eV lower."}}, "g0w0": {"method": "Our DFT code ran G₀W₀ from r²SCAN, without spin–orbit coupling, on the host's own cell, with a k-mesh of 3×3×3, and on the defect's closed shells, with the supercell's 80 sites and one k-point. A closed shell's quasiparticle gives the level with the atoms held, and our own code corrects that for the cell's size, taking its charge as a point. VASP's energy of the relaxation that follows is added where an electron leaves, and subtracted where one arrives. A level that takes several electrons at once is the mean of its steps. These levels weren't converged in the cell's size or checked against measurements, and a d or f level can depend strongly on the functional from which G₀W₀ starts.", "host's_gap_eV": 5.8, "levels": {"(+4/+2)": {"r²SCAN's_level_as_percent_of_HSE06's_gap": 31, "G₀W₀'s_level_above_its_valence_band_eV": 1.67, "as_percent_of_its_gap": 29, "steps": [{"from_charge": 4, "to_charge": 3, "G₀W₀'s_level_with_the_atoms_held_eV": 3.06, "r²SCAN's_relaxation_energy_eV": 1.24, "change_in_a_larger_supercell_eV": 0.02}, {"from_charge": 2, "to_charge": 3, "G₀W₀'s_level_with_the_atoms_held_eV": 0.74, "r²SCAN's_relaxation_energy_eV": 0.81, "change_in_a_larger_supercell_eV": -0.04}]}}}}, "HSE06": {"method": {"name": "HSE06 supercell at one k-point, with the atoms relaxed from where r²SCAN left them after a search in PBEsol, and corrected for its size, with r²SCAN's changes of energy in a larger supercell of 190 atoms", "program": "Our DFT code, after the semilocal runs in VASP 6.6.1, with our own scripts for the search, the relaxations and the size correction", "known_error": "As it's run here, against 18 measured levels of s and p elements on a site (13 in Si or Ge), this method was 0.08 eV off on average, or 9% of the gap (36% at worst), and mostly too high, where guessing mid-gap is 32% off. That passed our mark. The tests of the method as it's run here weren't blind: the calculation, and our rules for which values count, were refined after results on those cases had been seen, though nothing was fitted to them."}, "values": {"host_band_gap_eV": 5.43, "stable_charges": null, "transition_levels": [{"charges": "+4/+2", "above_valence_band_eV": 1.77, "below_conduction_band_eV": 3.66}, {"charges": "+2/+1", "above_valence_band_eV": null, "below_conduction_band_eV": null}, {"charges": "+1/0", "above_valence_band_eV": null, "below_conduction_band_eV": null}]}}, "DD-RSH-CAM": {"method": {"name": "DD-RSH-CAM supercell at one k-point, with the atoms relaxed from where r²SCAN left them after a search in PBEsol, and corrected for its size, with r²SCAN's changes of energy in a larger supercell of 190 atoms", "program": "Our DFT code, after the semilocal runs in VASP 6.6.1, with our own scripts for the search, the relaxations and the size correction", "known_error": "As it's run here, against 16 measured levels of s and p elements on a site (13 in Si or Ge), this method was 0.10 eV off on average, or 10% of the gap (42% at worst), and mostly too high, where guessing mid-gap is 31% off. That passed our mark. It gave no value for 2 more. The tests of the method as it's run here weren't blind: the calculation, and our rules for which values count, were refined after results on those cases had been seen, though nothing was fitted to them."}, "values": {"host_band_gap_eV": 6.54, "stable_charges": null, "transition_levels": [{"charges": "+4/+2", "above_valence_band_eV": 2.61, "below_conduction_band_eV": 3.93}, {"charges": "+2/+1", "above_valence_band_eV": null, "below_conduction_band_eV": null}, {"charges": "+1/0", "above_valence_band_eV": null, "below_conduction_band_eV": null}]}}}, "agreement": "This defect has no settled list of stable charges in HSE06 or DD-RSH-CAM, so the functionals aren't compared on those, or on whether it has donor or acceptor levels. The one level that can be compared is (+4/+2): r²SCAN, HSE06 and DD-RSH-CAM put it 31%, 33% and 40% of the way up their gaps, and differ by 9% of the gap. Levels that aren't settled in HSE06 and DD-RSH-CAM are left out of this comparison, and may differ more. These results aren't independent: the hybrids start from r²SCAN's structures and spins, or from each other's, and try no other charge, and r²SCAN takes HSE06's band edges.", "formation_energy_from_the_elements_in_mid_gap": {"about": "The guest comes from its element at 0 K, and any atom that it replaces returns to its own, so no compound limits their chemical potentials. The Fermi level is in the middle of HSE06's gap, and each method has its own lowest charge there. The elements have r²SCAN's structures and magnetic orders in each method, but for weak moments and moves worth under 0.05 eV, and any change that r²SCAN found in a larger supercell is added in each. Unless it's noted otherwise, the r²SCAN and rev-vdW-DF2 values are VASP's, shifted by our DFT code's difference from it on single points in r²SCAN. The HSE06 value comes from the same code and supercells as its levels, with no dispersion forces. The rev-vdW-DF2 value comes from single points in VASP on r²SCAN's structures and spins, at each charge within 0.5 eV of the lowest in r²SCAN. HSE06's and rev-vdW-DF2's formation energies haven't been checked against measurements.", "r²SCAN": {"program": "VASP, shifted towards our DFT code", "charge": 2, "energy_eV": 3.02}, "HSE06": {"program": "our DFT code", "charge": 2, "energy_eV": 3.03, "by_charge_with_fermi_level_at_valence_band_top_eV": {"+4": -5.94, "+2": -2.4}}, "rev-vdW-DF2": {"program": "VASP, shifted towards our DFT code", "charge": 2, "energy_eV": 2.93}, "agreement": {"on_the_sign": "they agree", "spread_eV": 0.1, "spread_as_percent_of_the_mean_size": 3}}, "explaining_quantities": {"about": "These are for the first supercell, and the charges that came out stable, except those whose energy is only an estimate. Each functional relaxes from the last one's structure, and stops once it's predicted to gain under 8 meV more (16 in r²SCAN, after its first step), so distances may be a few hundredths of an Å off its own minimum, or still the last one's. One k-point can split bonds that should be equal, by as much as 6% for a soft centre in a narrow gap, and so a splitting of that size doesn't show a real distortion. A guest's move off its site may be false too. Orbitals are Kohn–Sham ones at the supercell's one k-point, which misses the band edges, and count from that functional's own valence-band top with no correction for the cell's charge, so they aren't transition levels. The nearest atoms needn't all be bonded.", "host_band_edges_on_r²SCAN's_structure_with_the_mean_potentials_aligned": {"r²SCAN": {"valence_band_top_eV": 0.0, "conduction_band_bottom_eV": 4.33}, "HSE06": {"valence_band_top_eV": -0.72, "conduction_band_bottom_eV": 4.71}}, "host_static_permittivity_in_r²SCAN_principal_values": [34.2, 39.5, 39.5], "r²SCAN": {"moments_and_shares": "within VASP's atomic spheres", "nearest_atoms_of_the_replaced_atom_Å": {"O": [2.03, 2.03, 2.03, 2.27, 2.28, 2.28]}, "by_charge": {"+4": {"nearest_atoms_Å": {"O": [2.07, 2.07, 2.07, 2.17, 2.17, 2.17]}, "guest_off_its_site_Å": 0.01, "largest_move_of_a_host_atom_Å": 0.22, "the_cell's_moment_μB": 0, "highest_filled_orbital": {"eV": -0.09, "percent_on_the_guest": 0}, "lowest_empty_orbital": {"eV": 2.0, "percent_on_the_guest": 28}}, "+2": {"nearest_atoms_Å": {"O": [2.24, 2.25, 2.25, 2.41, 2.41, 2.42]}, "guest_off_its_site_Å": 0.31, "largest_move_of_a_host_atom_Å": 0.29, "the_cell's_moment_μB": 0, "highest_filled_orbital": {"eV": 0.82, "percent_on_the_guest": 18}, "lowest_empty_orbital": {"eV": 4.45, "percent_on_the_guest": 0}}}}, "HSE06": {"moments_and_shares": "Hirshfeld's and Voronoi's, in our DFT code", "nearest_atoms_of_the_replaced_atom_Å": {"O": [2.04, 2.04, 2.05, 2.28, 2.28, 2.29]}, "by_charge": {"+4": {"is_settled": false, "nearest_atoms_Å": {"O": [2.04, 2.05, 2.05, 2.14, 2.14, 2.14]}, "guest_off_its_site_Å": 0.04, "largest_move_of_a_host_atom_Å": 0.21, "the_cell's_moment_μB": 0, "highest_filled_orbital": {"eV": -0.1, "percent_on_the_guest": 0}, "lowest_empty_orbital": {"eV": 3.38, "percent_on_the_guest": 26}}, "+2": {"is_settled": false, "nearest_atoms_Å": {"O": [2.23, 2.24, 2.24, 2.39, 2.4, 2.41]}, "guest_off_its_site_Å": 0.29, "largest_move_of_a_host_atom_Å": 0.27, "the_cell's_moment_μB": 0, "highest_filled_orbital": {"eV": 1.08, "percent_on_the_guest": 18}, "lowest_empty_orbital": {"eV": 5.59, "percent_on_the_guest": 0}}}}, "DD-RSH-CAM": {"moments_and_shares": "Hirshfeld's and Voronoi's, in our DFT code", "nearest_atoms_of_the_replaced_atom_Å": {"O": [2.06, 2.06, 2.06, 2.28, 2.29, 2.3]}, "by_charge": {"+4": {"is_settled": false, "nearest_atoms_Å": {"O": [2.03, 2.03, 2.03, 2.12, 2.13, 2.13]}, "guest_off_its_site_Å": 0.06, "largest_move_of_a_host_atom_Å": 0.21, "the_cell's_moment_μB": 0, "highest_filled_orbital": {"eV": -0.08, "percent_on_the_guest": 0}, "lowest_empty_orbital": {"eV": 4.77, "percent_on_the_guest": 27}}, "+2": {"is_settled": false, "nearest_atoms_Å": {"O": [2.24, 2.25, 2.25, 2.38, 2.38, 2.39]}, "guest_off_its_site_Å": 0.26, "largest_move_of_a_host_atom_Å": 0.25, "the_cell's_moment_μB": 0, "highest_filled_orbital": {"eV": 1.28, "percent_on_the_guest": 21}, "lowest_empty_orbital": {"eV": 6.72, "percent_on_the_guest": 0}}}}}, "structure": {"host": {"relaxed_in": "r²SCAN", "relaxed_by": "our DFT code", "cell": {"a": 5.137, "c": 13.801}, "sites": [["Li", "6a", 0, 0, 0], ["Ta", "6a", 0, 0, 0.2171], ["O", "18b", 0.0471, 0.3436, 0.286]], "starting_structure": "a measured one from the Crystallography Open Database"}, "defect_in_r²SCAN": {"supercell_vectors_Å": [[5.137, -8.898, 0.0], [-5.137, -8.898, 0.0], [-5.137, -2.966, -9.201]], "the_16_nearest_atoms_from_the_guest_by_charge_Å": {"+4": [["O", -1.02, 1.65, -0.73], ["O", -0.91, -1.71, -0.73], ["O", 1.94, 0.06, -0.73], ["O", 0.59, -1.41, 1.53], ["O", 0.94, 1.22, 1.53], ["O", -1.52, 0.2, 1.54], ["Ta", 0.0, 0.0, 3.09], ["O", -3.17, 0.05, -0.64], ["Ta", -2.74, 1.61, 0.67], ["Ta", 2.77, 1.57, 0.67], ["Ta", -0.02, -3.18, 0.67], ["O", 1.64, 2.74, -0.64], ["O", 1.55, -2.78, -0.64], ["O", -1.63, -0.22, -2.93], ["O", 1.01, -1.31, -2.93], ["O", 0.63, 1.53, -2.93]], "+2": [["O", -1.06, -1.94, -0.38], ["O", 2.21, 0.07, -0.4], ["O", -1.16, 1.89, -0.4], ["O", 0.58, -1.44, 1.84], ["O", 0.96, 1.23, 1.84], ["O", -1.54, 0.23, 1.85], ["O", 0.98, -1.28, -2.53], ["O", -1.61, -0.2, -2.53], ["O", 0.62, 1.5, -2.53], ["O", 1.56, -2.77, -0.32], ["O", -3.18, 0.04, -0.32], ["O", 1.61, 2.75, -0.32], ["Ta", -0.03, -3.12, 1.0], ["Ta", 2.71, 1.54, 1.0], ["Ta", -2.7, 1.59, 1.0], ["Ta", 0.0, 0.0, 3.3]]}}}, "notes": {"on all the methods": ["Charges from +4 to +2 were calculated, in a supercell of 80 atoms whose images lie 10.3 Å apart. There, at one mean-value k-point, away from Γ, VASP relaxed 25 defect structures with PBEsol, and then, with r²SCAN, the best at each charge that the defect held. A relaxation stops, often at its first step in the second functional, once it is predicted to gain under 4 meV more in the first or 8 meV in the second (16 after its first step), and that gain is counted. One that runs out of steps may have up to 50 meV left. The size correction (after Kumagai and Oba) uses a static permittivity of 34 to 39 by axis. Of the structures in PBEsol, 12 began from random distortions, at charges of +4, +3 and +2. Where PBEsol left other forms near the best there, the lowest few were relaxed in r²SCAN too. That stage found no clearly lower state that is counted.", "Spin–orbit coupling is left out, and could move a level in the 6p shell of Bi by half an eV or more, though hardly one in its 6s shell.", "Only the nearest neighbours are listed, so longer bonds may be left out.", "Every value leaves out spin–orbit coupling, which in r²SCAN narrows the host's gap by 0.12 eV (3%).", "The host was relaxed with its symmetry kept. On a coarser k-mesh that both codes took, VASP's gap with the supercell's PAW files differs from our DFT code's in HSE06 by −0.098 eV (−1.8%), and in DD-RSH-CAM by −0.198 eV (−3.0%). The conduction-band bottom is set by our DFT code's gap, so depths below it from VASP's cells would change by as much against VASP's own.", "DD-RSH-CAM's share of exact exchange comes from the electronic permittivity in r²SCAN, and wasn't made self-consistent. Fitted to the screening in the random-phase approximation on r²SCAN's bands, its inverse range is 1.42 Å⁻¹.", "The search can still miss a lower structure. In 91 settled defects of a random sample, twelve further random starting structures at each charge that they held lowered the least energy at some Fermi level by over 0.1 eV in 11, in r²SCAN's first supercell. The median of those falls was 0.4 eV (17% of the gap), and the largest 1.9 eV. Counting unstable charges too, 27 of 424 states fell by over 0.1 eV. This record's values include no such further random structures.", "To scale any error here, 0.1 eV is 1.8% of this crystal's gap in HSE06. The tests and other runs of ours that the methods' notes cite mostly used earlier builds of the programs."], "on r²SCAN": ["Aligned by the mean electrostatic potential, HSE06's valence-band top lies 0.72 eV below r²SCAN's, and its conduction-band bottom 0.38 eV above r²SCAN's, whose gap is 4.33 eV with the supercell's settings. Unless it is said below, a deep level stays put while those edges move, so its depth changes by that edge's shift.", "With r²SCAN, VASP also relaxed the states that are stable or nearly so in a larger supercell, of 190 atoms whose images lie 13.7 Å apart, and corrected them likewise. That changed their energies by +0.08 eV at +4, +0.10 eV at +3 and +0.06 eV at +2. The results include those changes, while the structures and the relaxation that follows a capture are the first cell's. Any other charge takes the change of the nearest one that was repeated. Counting from the valence-band top, the first cell alone gave (+4/+2) at 1.71 eV; (+2/+1) not settled; (+1/0) not settled.", "The level (+4/+2) takes more than one electron at once (negative U), and there the charge +3 lies 0.11 eV higher. It isn't known whether the defect can turn negative.", "At a charge of +4, it has 6 O at 2.07 to 2.17 Å, where Li had 6 O at 2.04 to 2.28 Å. At a charge of +2, it has 6 O at 2.24 to 2.42 Å, where Li had 6 O at 2.04 to 2.28 Å, and lies 0.3 Å off the site.", "At a charge of +4 the defect can capture an electron from the conduction-band bottom, which frees 3.63 eV. The atoms then move, by 3.1 amu^½ Å in mass-weighted distance, and give 1.24 eV to phonons, so the emission peaks at 2.39 eV. Of that relaxation, 0.36 eV is the correction for the cell's size, mostly for the ions' polarisation beyond it. The motion and its forces are only those within the cell. By the forces that set off that motion, the phonons' mean energy is 69 meV, and so the Huang–Rhys factor is 18. That makes the band 0.69 eV wide at half its height in the cold, and 0.74 eV at 300 K. The two states' parabolas cross 1.2 eV up, which is the classical barrier to capture without light. Any error in HSE06's gap passes into these energies. This capture is at the level (+4/+3), 1.81 eV above the valence-band top and 3.63 eV below the conduction-band bottom. That isn't among the levels above, since the state at a charge of +3 misses being stable by 0.11 eV where it comes nearest. In that state, with one unpaired electron and 72% of the atoms' spin on three O and one Bi, it has 6 O at 2.17 to 2.29 Å, where Li had 6 O at 2.04 to 2.28 Å. Stiff modes rule the phonons' mean energy, so the Huang–Rhys factor is a lower bound. In our tests of an earlier version of this method in GaN, emission peaks were 0.15 to 0.9 eV too low, or 4 to 26% of its gap.", "These further numbers aren't settled. With a calculated band mass of 1.6 free-electron masses, a hydrogen-like model would bind the electron at a charge of +1 by roughly 0.063 eV.", "Whether a charge more negative than +2 is stable isn't known, since that turns on an energy that this method can't give.", "These numbers aren't settled, and are only for information. With the Fermi level at the valence-band top, the formation energy came out at 0.33 eV or less at a charge of +1 and 5.75 eV or less at 0. A bound isn't a run's energy, but that of the next charge with a weakly bound carrier added.", "O₂ is taken as no richer than at 1000 K and 1 bar, and all else is at 0 K. With the Fermi level less than 2.52 eV above the valence-band top its energy is below zero, so it would form until it had pushed the Fermi level back.", "The size correction reaches 1.9 eV in the first supercell, so the energy at a charge of +4 is less sure. In such a compound of Ta, HSE06's gap may be too wide as well as too narrow, and the levels' depths err with it. The edges' error also passes into the formation energies of charged states, and of those with a shallow or localised carrier.", "The chemical potentials rest on energies at 0 K in r²SCAN, by our DFT code, of the elements, the host and any competing phases, each relaxed within its symmetry and searched for lower magnetic states in small cells. Those phases were picked from lists of known and predicted crystals by earlier calculations and learned potentials' estimates, so one may have been missed. Unmeasured cells that seem to be only the host with a little of the guest weren't counted."], "on HSE06": ["Our DFT code then relaxed the perfect cell and three of the defect's structures in HSE06, on the same lattice. The perfect cell's atoms moved by up to 0.02 Å, which gained 0.08 eV, and the defect's structures were given the same moves beforehand. The valence-band top and the gap of 5.43 eV are HSE06's by our DFT code for the crystal's own cell, whose atoms were relaxed likewise, but on a k-mesh and with its symmetry kept. That narrowed the gap by 0.01 eV.", "The study in r²SCAN has these doubts. Whether a charge more negative than +2 is stable isn't known, since that turns on an energy that this method can't give. The hybrid started only from its structures, so a level beside a charge of +1 and 0 isn't settled here either.", "At each structure's end our DFT code searched for a lower electronic state, with the net spin free. The atoms were held in that search, so it can miss a state that is lower only once they have moved. For the states that count it found none more than 0.03 eV lower.", "With r²SCAN, VASP also relaxed the states that are stable or nearly so in a larger supercell, of 190 atoms whose images lie 13.7 Å apart, and corrected them likewise. That changed their energies by +0.08 eV at +4, +0.10 eV at +3 and +0.06 eV at +2. HSE06 wasn't run in that cell, and its energies at those charges are given the same changes. Any other charge takes the change of the nearest one that was repeated.", "As the Fermi level rises through the gap, the defect's charge seems to go from +4 to +2, then +1, then 0. (+4/+2) lies 1.77 eV above the valence-band top and 3.66 eV below the conduction-band bottom. It takes more than one electron at once (negative U), and there the charge +3 lies 0.20 eV higher. (+2/+1) isn't settled: at a charge of +1, its electron might trap itself in so polar a crystal, and no distortion that would trap it was calculated. (+1/0) isn't settled: at a charge of +1, its electron might trap itself in so polar a crystal, and no distortion that would trap it was calculated. It isn't known whether the defect can turn negative.", "Counting from the valence-band top, the study from r²SCAN's energies, in HSE06's gap of 5.44 eV on r²SCAN's structure, has (+4/+2) at 1.70 eV; (+2/+1) not settled; (+1/0) not settled. Not all of that study's levels are settled.", "At a charge of +4, it has 6 O at 2.04 to 2.14 Å, where Li had 6 O at 2.05 to 2.29 Å. At a charge of +2, it has 6 O at 2.23 to 2.41 Å, where Li had 6 O at 2.05 to 2.29 Å, and lies 0.3 Å off the site.", "The defect's own relaxation in HSE06 gained 0.09 eV at +4, 0.04 eV at +3 and 0.03 eV at +2.", "The following capture's numbers are only for information, and aren't settled, since one of its two states isn't counted as stable. At a charge of +4 the defect can capture an electron from the conduction-band bottom, which frees 3.46 eV. The atoms then move, by 3.4 amu^½ Å in mass-weighted distance, and give 1.41 eV to phonons, so the emission peaks at 2.05 eV. Of that relaxation, 0.39 eV is the correction for the cell's size, mostly for the ions' polarisation beyond it. The motion and its forces are only those within the cell. By the forces that set off that motion, the phonons' mean energy is 71 meV, and so the Huang–Rhys factor is 20. That makes the band 0.74 eV wide at half its height in the cold, and 0.79 eV at 300 K. The two states' parabolas cross 0.75 eV up, which is the classical barrier to capture without light. Any error in HSE06's gap passes into these energies. This capture is at the level (+4/+3), 1.97 eV above the valence-band top and 3.46 eV below the conduction-band bottom. That isn't among the levels above, since the state at a charge of +3 misses being stable by 0.20 eV where it comes nearest. In that state, with one unpaired electron and 73% of the atoms' spin on one Bi and three O, it has 6 O at 2.15 to 2.28 Å, where Li had 6 O at 2.05 to 2.29 Å.", "In such a compound of Ta, HSE06's gap may be too wide as well as too narrow, and the levels' depths err with it."], "on DD-RSH-CAM": ["Our DFT code then relaxed the perfect cell and three of the defect's structures in DD-RSH-CAM, on the same lattice. The perfect cell's atoms moved by up to 0.04 Å, which gained 0.30 eV, and the defect's structures were given the same moves beforehand. The valence-band top and the gap of 6.54 eV are DD-RSH-CAM's by our DFT code for the crystal's own cell, whose atoms were relaxed likewise, but on a k-mesh and with its symmetry kept. That narrowed the gap by 0.01 eV. DD-RSH-CAM's share of exact exchange falls from 100% at short range to 22% at long range, which is the inverse of the crystal's electronic permittivity, and is half way between at 0.3 Å. Where a band edge is made of d levels whose shell isn't full, DD-RSH-CAM's gap can be far too wide: by 1 to 3 eV in the monoxides from MnO to NiO (Liu et al., 2020, J. Phys.: Condens. Matter 32, 015502). In our tests it is 0.7 eV too wide in TiO₂, whose shell is empty, and in LiCoO₂, whose cobalt has no moment, it is 6.5 eV where HSE06 gives 4.2.", "The study in r²SCAN has these doubts. Whether a charge more negative than +2 is stable isn't known, since that turns on an energy that this method can't give. The hybrid started only from its structures, so a level beside a charge of +1 and 0 isn't settled here either.", "At each structure's end our DFT code searched for a lower electronic state, with the net spin free. The atoms were held in that search, so it can miss a state that is lower only once they have moved. For the states that count it found none more than 0.03 eV lower.", "With r²SCAN, VASP also relaxed the states that are stable or nearly so in a larger supercell, of 190 atoms whose images lie 13.7 Å apart, and corrected them likewise. That changed their energies by +0.08 eV at +4, +0.10 eV at +3 and +0.06 eV at +2. DD-RSH-CAM wasn't run in that cell, and its energies at those charges are given the same changes. Any other charge takes the change of the nearest one that was repeated.", "As the Fermi level rises through the gap, the defect's charge seems to go from +4 to +2, then +1, then 0. (+4/+2) lies 2.61 eV above the valence-band top and 3.93 eV below the conduction-band bottom. It takes more than one electron at once (negative U), and there the charge +3 lies 0.27 eV higher. (+2/+1) isn't settled: at a charge of +1, its electron might trap itself in so polar a crystal, and no distortion that would trap it was calculated. (+1/0) isn't settled: at a charge of +1, its electron might trap itself in so polar a crystal, and no distortion that would trap it was calculated. It isn't known whether the defect can turn negative.", "Counting from the valence-band top, the study from r²SCAN's energies, in HSE06's gap of 5.4 eV, has (+4/+2) at 1.70 eV; (+2/+1) not settled; (+1/0) not settled. That puts (+4/+2) 3.74 eV below HSE06's conduction-band bottom. Not all of that study's levels are settled.", "At a charge of +4, it has 6 O at 2.03 to 2.13 Å, where Li had 6 O at 2.06 to 2.29 Å. At a charge of +2, it has 6 O at 2.24 to 2.39 Å, where Li had 6 O at 2.06 to 2.29 Å, and lies 0.3 Å off the site.", "The defect's own relaxation in DD-RSH-CAM gained 0.25 eV at +4, 0.11 eV at +3 and 0.07 eV at +2.", "The following capture's numbers are only for information, and aren't settled, since one of its two states isn't counted as stable. At a charge of +4 the defect can capture an electron from the conduction-band bottom, which frees 3.67 eV. The atoms then move, by 3.4 amu^½ Å in mass-weighted distance, and give 1.51 eV to phonons, so the emission peaks at 2.15 eV. Of that relaxation, 0.34 eV is the correction for the cell's size, mostly for the ions' polarisation beyond it. The motion and its forces are only those within the cell. By the forces that set off that motion, the phonons' mean energy is 74 meV, and so the Huang–Rhys factor is 20. That makes the band 0.79 eV wide at half its height in the cold, and 0.83 eV at 300 K. The two states' parabolas cross 0.76 eV up, which is the classical barrier to capture without light. Any error in DD-RSH-CAM's gap passes into these energies. This capture is at the level (+4/+3), 2.88 eV above the valence-band top and 3.67 eV below the conduction-band bottom. That isn't among the levels above, since the state at a charge of +3 misses being stable by 0.27 eV where it comes nearest. In that state, with one unpaired electron and 78% of the atoms' spin on one Bi and three O, it has 6 O at 2.15 to 2.26 Å, where Li had 6 O at 2.06 to 2.29 Å."]}, "run_times": ["HSE06 single point, with a search for lower states, in our DFT code, 2 runs (80 atoms): 336 to 482 s each on 8 vCPUs (AMD EPYC).", "HSE06 relaxation, with a search for lower states, in our DFT code, 4 runs (80 atoms): 239 to 1,578 s each on 8 vCPUs (AMD EPYC, Intel Xeon).", "HSE06 band edges of the host in our DFT code (10 atoms): 16 s on 16 vCPUs (AMD EPYC).", "HSE06 relaxation of the host's own cell in our DFT code (10 atoms): 72 s on 8 vCPUs (Intel Xeon).", "HSE06 band edges of the host in our DFT code (10 atoms): 183 s on 8 vCPUs (Intel Xeon).", "DD-RSH-CAM single point, with a search for lower states, in our DFT code, 2 runs (80 atoms): 613 to 909 s each on 8 vCPUs (AMD EPYC).", "DD-RSH-CAM relaxation, with a search for lower states, in our DFT code, 4 runs (80 atoms): 610 to 4,237 s each on 8 vCPUs (AMD EPYC, Intel Xeon).", "DD-RSH-CAM band edges of the host in our DFT code (10 atoms): 32 s on 16 vCPUs (AMD EPYC).", "DD-RSH-CAM relaxation of the host's own cell in our DFT code (10 atoms): 115 s on 8 vCPUs (AMD EPYC).", "DD-RSH-CAM band edges of the host in our DFT code (10 atoms): 120 s on 8 vCPUs (AMD EPYC).", "HSE06 single point of a reference in our DFT code, 2 runs (1 to 2 atoms): 10 to 30 s each on 8 vCPUs (AMD EPYC).", "r²SCAN single point, with a search for lower states, in our DFT code, 3 runs (80 atoms): 76 to 193 s each on 8 vCPUs (Intel Xeon).", "r²SCAN single point of a reference in our DFT code, 2 runs (1 to 2 atoms): 3 to 5 s each on 8 vCPUs (AMD EPYC).", "G₀W₀ of the host in our DFT code (10 atoms): 7 s on 16 vCPUs (AMD EPYC).", "G₀W₀ of a doped supercell in our DFT code, 2 runs (80 atoms): 107 to 202 s each on 16 vCPUs (Intel Xeon)."]}